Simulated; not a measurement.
{"formula": "YAu9Zn3", "space_group": "C2/m", "property": "band gap", "method": {"name": "HSE06, without phonons or spin–orbit coupling", "program": "dft", "known_error": "In our tests HSE06 closed several narrow gaps, of up to 0.3 eV, and an optical one of 0.75 eV. A zero can also be false where the real crystal has a lower symmetry."}, "values": {"band_gap_eV": 0.0, "band_gap_with_spin_orbit_eV": null}, "structure": {"cell": {"a": 5.302, "b": 13.197, "c": 6.975, "beta": 108.96}, "sites": [["Y", "2a", 0, 0, 0], ["Au", "2c", 0, 0, 0.5], ["Au", "8j", 0.0789, 0.3923, 0.2112], ["Au", "8j", 0.1386, 0.1757, 0.3272], ["Zn", "2d", 0, 0.5, 0.5], ["Zn", "4e", 0.25, 0.25, 0]], "relaxed_in": "r²SCAN", "starting_structure": "a calculated one from the Alexandria database"}, "ground_state": {"method": "r²SCAN", "program": "dft", "energy_above_hull_meV_per_atom": 13, "band_gap_eV": 0.0, "band_gap_with_spin_orbit_eV": 0.0, "magnetic_order": "none"}, "notes_on_the_results": {"notes": ["HSE06 with spin–orbit coupling wasn't run, since so plain a metal would have no gap with it either."]}, "run_times": {"this_property": ["HSE06 single point with band energies (13 atoms, 80 k-points, bands at 11 k-points): 70 s on 16 vCPUs (Intel Xeon)."]}}